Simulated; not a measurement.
{"fragment": "TiHF3", "formula": "TiHF3", "face": "γ-TiAl(110)", "about": "Part of a network of reactions for the thermal atomic layer deposition of TiAl on itself. The slab was cut from the crystal at rev-vdW-DF2's lattice (a = 2.808, c = 4.064 Å), and is 8.4 Å thick, with its lowest 57% of atoms held and Al outermost. Its indices are those of the usual four-atom cell, whose a is √2 times that one. In rev-vdW-DF2 it had the lowest surface energy, by only 1 to 3%, of 8 endings of 5 low-index faces that aren't polar, each in its smallest cell, at chemical potentials midway between those of the film's equilibria with its two neighbouring solids. In rev-vdW-DF2's tests of this slab with Cl, CO and an adatom, a finer k-mesh than the energies' moved an energy of adsorption by up to 0.02 eV (1.3%), a wider cell (where the site was the same) by 0.02 eV (1.4%), and more held layers by 0.09 eV (6.0%), where the percentages are of those energies' mean size. The film is taken to be this form of the crystal, though it may grow in another, or be amorphous. The clean slab has no moment in rev-vdW-DF2, but r²SCAN+rVV10 has a magnetic state that is 5 meV an atom lower, which isn't used.", "method": "Plane-wave PAW DFT. rev-vdW-DF2 made the structures and vibrations, from starts that learned potentials proposed, and r²SCAN+rVV10, optB88-vdW and RPBE are single points on those structures. optB88-vdW is close kin to rev-vdW-DF2, so their agreement shows little, and RPBE has no dispersion, so it binds large fragments too weakly. A star marks what is adsorbed. Each fragment is alone in its cell on a clean face, where a film that grows is crowded and rough. Energies are electronic, with no zero-point energy unless they say so. The slab is Al48Ti36, with its lowest 48 atoms held, in a cell of 1.37 nm² by 22.5 Å, with a dipole correction. Its k-mesh is 2×2 shifted for structures and 3×3 for energies, which are extrapolated from a Gaussian smearing of 0.2 eV. Each energy had a search for lower electronic states. rev-vdW-DF2's also tested for a magnet, and the other methods have spin only where it found one. Free molecules and solids were relaxed in rev-vdW-DF2 too, in cells and meshes of their own, and each method has one cutoff for them and the slab. Atoms count as bonded within 1.22 times the sum of their covalent radii plus 0.1 Å, and hollows of different stacking aren't told apart. Wavenumbers are with the slab held still, so by the reduced mass the stretch of a bond to one of its atoms is too low, by up to about half where that atom is much the lighter.", "search": "The learned potential PET-MAD relaxed 112 starts, which were made by docking it at random sites. It then tried 64 changes to the lowest. Another learned potential relaxed 144 more starts. DFT relaxed 2 of the proposed structures.", "known_errors": ["Against 9 binding energies of H, O and small molecules on Ru, Rh and Ir, derived from measurements, the mean absolute error was 0.33 eV (29% of the mean size) in rev-vdW-DF2, 0.49 (43%) in r²SCAN+rVV10, 0.33 (29%) in optB88-vdW and 0.29 (25%) in RPBE. In rev-vdW-DF2, all of them were too strong. RPBE's error is mostly that of NH₃ and two alkanes, which it binds too weakly or not at all. In rev-vdW-DF2, 7 differences between them of over 0.2 eV (0.61 on average) were 25% off, and 100% had the right sign. So rev-vdW-DF2 missed our pass mark (0.2 eV and 25%, with differences under 50% off and 85% right in sign). Trends between faces are barely tested. No measured case had a halogen, a precursor or a large ligand, or was on Mo or a compound.", "In all 26 whole reactions that were checked against tabulated enthalpies (of metal halides, carbonyls and RuO₄), all four methods put the way from the gaseous precursor to the film too far uphill, by a mean 1.6 to 1.9 eV a molecule (47% to 57% of the mean size). Their spread doesn't show this error, and how it's shared among the steps is unknown.", "A random 75 early fragments were searched again, about three times as hard and from another seed. In rev-vdW-DF2 that found a state over 0.1 eV lower (3% of a mean formation energy) in 6 of them, by at most 0.8 eV. The larger ones among them had had about 50 to 65 starts on PET-MAD, where later ones have 112."], "first_starts_that_became_something_else_on_PET-MAD": {"TiF3* + H*": 5, "TiHF2* + F*": 1}, "formation_energy_eV": {"reaction": "Ti(solid) + 3 HF(g) → TiHF3* + H2(g)", "rev-vdW-DF2": -6.53, "r²SCAN+rVV10": -7.08, "optB88-vdW": -6.88, "RPBE": -5.71, "range": "1.37 eV, 21% of their mean size (0.55 eV without RPBE)", "signs": "agree"}, "in_rev-vdW-DF2": {"bonded": "Ti to 4 Al and 1 Ti; F to 1 Al (×3); H to 1 Al", "bonds_to_the_slab_Å": {"Ti1–Ti(s)": [2.65], "Ti1–Al(s)": [2.78, 2.81, 2.82, 2.83], "F2–Al(s)": [1.87], "F3–Al(s)": [1.85], "F4–Al(s)": [1.87], "H5–Al(s)": [1.75]}, "own_bonds_Å": {"Ti1–F2": 1.99, "Ti1–F3": 2.03, "Ti1–F4": 1.99, "Ti1–H5": 1.86}, "bader_charge_e": -2.04, "bader_charges_e": {"Ti1": 1.21, "F2": -0.85, "F3": -0.86, "F4": -0.85, "H5": -0.69}, "work_function_eV": {"clean": 4.29, "with_it": 4.51}, "d_band_centre_of_the_bonded_atoms_when_clean_eV": 1.13, "largest_move_of_a_slab_atom_Å": 0.16, "poses_and_their_eV_above_it_on_the_structures_mesh": [["Ti to 4 Al and 1 Ti; F to 1 Al (×3); H to 1 Al", 0.0], ["Ti to 4 Al and 2 Ti; F to 1 Al (×3); H to 1 Ti", 0.62]], "structure_Å": "Ti1 0.00 0.00 1.38; F2 1.43 -1.30 1.88; F3 -1.46 -1.32 1.88; F4 -1.40 1.33 1.87; H5 1.36 1.22 1.72; Ti(s) -0.03 -0.01 -1.27; Al(s) 2.05 -1.44 0.13; Al(s) -2.08 -1.45 0.15; Al(s) 2.02 1.43 0.12; Al(s) -2.07 1.45 0.12"}, "run_times": ["a search for a fragment's poses with the learned potential PET-MAD (89 atoms): 534 s on 16 vCPUs (Intel Xeon).", "relaxations with a learned potential, and not DFT (89 atoms): 24 s on one shared H100.", "rev-vdW-DF2 relaxation of a slab, 3 runs (84 to 89 atoms): 24 to 292 s each on 16 vCPUs (AMD EPYC, Intel Xeon).", "rev-vdW-DF2 single point on a slab, with a search for lower electronic states, 3 runs (84 to 89 atoms): 16 to 302 s each on 16 vCPUs (AMD EPYC, Intel Xeon).", "r²SCAN+rVV10 single point on a slab, with a search for lower electronic states, 2 runs (84 to 89 atoms): 80 to 98 s each on 16 vCPUs (AMD EPYC).", "optB88-vdW single point on a slab, with a search for lower electronic states, 2 runs (84 to 89 atoms): 29 to 35 s each on 16 vCPUs (AMD EPYC).", "RPBE single point on a slab, with a search for lower electronic states, 2 runs (84 to 89 atoms): 23 to 28 s each on 16 vCPUs (AMD EPYC).", "rev-vdW-DF2 force constants of an adsorbate by finite differences in the DFT code (89 atoms): 436 s on 16 vCPUs (AMD EPYC)."]}